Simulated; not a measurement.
{"formula": "Ti3FeAl3Si2", "space_group": "P-62m", "property": "magnetic ground state among collinear orders", "method": {"name": "r²SCAN", "program": "dft", "known_error": "On metals of V to Ni other than oxides and halides in our tests, it told rightly whether a magnet has a net moment or is an antiferromagnet in 82 of 96, made strong magnets' net moments 14% too large on average, and gave moments to 13 of 22 that have no magnetic order. Its competing phases and elements may have used any of our builds. Put on one zero, their energies agreed within 0.13 meV per atom in nine of ten, but about one magnetic run in fifty ended in another state."}, "notes": ["The moments are spins alone, and a site's is that within a sphere whose radius is about 0.4 of its atom's shortest bond.", "r²SCAN puts the magnetic metals Cr, Fe and Co too low in energy beside many of their compounds, so one that has been made can seem unstable, most of all where that element is among its competing phases.", "Plain r²SCAN's moments in the antiferromagnetic metals that we tested were about right where the measured ones are large, but 1 to 2 μB too high where those are about 2 μB or less. Plain r²SCAN also gives moments, small or large, to many metals that have no magnetic order."], "caution": "Some of these results are doubtful; see the notes after them.", "structure": {"cell": {"a": 6.407, "c": 3.725}, "sites": [["Ti", "3f", 0.3956, 0, 0], ["Fe", "1a", 0, 0, 0], ["Al", "3g", 0.7562, 0, 0.5], ["Si", "2d", "1/3", "2/3", 0.5]], "relaxed_in": "r²SCAN", "starting_structure": "a calculated one from the Alexandria database"}, "values": {"magnetic_order": "antiferromagnetic", "kind_of_order_is_decided_in_this_method": true, "net_moment_μB_per_formula_unit": 0.0, "site_moments_μB": {"Ti": [0.26, -0.26], "Fe": [1.18, -1.18]}, "list_of_orders": [{"order": "Fe opposed to Ti (spins opposed in all of the Fe–Ti pairs at 2.57 Å, none of the Ti–Ti pairs at 3.37 Å and none at 3.74 Å) (0.4 μB on Ti)", "energy_meV_per_magnetic_atom": 0}, {"order": "spins opposed in all of the Fe–Ti pairs at 2.57 Å, 2/3 of the Ti–Ti pairs at 3.37 Å and all at 3.74 Å", "energy_meV_per_magnetic_atom": 21}, {"order": "the ground state's order (spins opposed in all of the Fe–Ti pairs at 2.57 Å, none of the Ti–Ti pairs at 3.37 Å and all at 3.74 Å)", "energy_meV_per_magnetic_atom": 23}]}, "ground_state": {"method": "r²SCAN", "program": "dft", "energy_above_hull_meV_per_atom": 105}, "notes_on_the_results": {"notes": ["By their coarse meshes of k-points, the list's energies can be several meV off.", "Spins are opposed in all of the Fe–Fe pairs at 3.73 Å. The spins form alternating (001) layers, 3.7 Å apart.", "This is the lowest state found from 17 collinear starts. The list's distances and energies, per Fe, are from rougher runs with fewer k-points, on the structure relaxed from parallel spins. With the two compared states relaxed and with the full k-points, this state lies 10.8 meV per Fe below the state that parallel spins led to. The order that is lowest in the list ends 10.8 meV per Fe above this one. Some spins of a parallel start turned over by themselves, so there is no relaxed parallel state to compare with. The list leaves out further states, from +45 up.", "This order ends lower than in the list, after a relaxation that shifts atoms by up to 0.05 Å."]}}